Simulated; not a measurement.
{"formula": "Ba2ZnN2", "space_group": "I4/mmm", "property": "effective masses", "method": {"name": "r²SCAN without spin–orbit coupling or phonons, as the bare bands' conductivity masses, averaged over each edge's carriers at 300 K", "program": "The DFT code and BoltzTraP2 26.3.1"}, "notes": ["A carrier's mass is the harmonic mean over directions.", "The distance to the next band is the least at one k-point, among the states within 0.1 eV of the edge.", "Coordinates of k are in the reciprocal axes of the conventional cell."], "caution": "Some of these results are doubtful; see the notes after them.", "values": {"electron_mass_mₑ": 0.71, "electron_masses_by_direction_mₑ": {"in the ab plane": 1.2, "along c": 0.38}, "electron_density_of_states_mass_mₑ": 1.4, "effective_density_of_conduction_states_at_300_K_per_cm3": 4.3e+19, "conduction_bottom_at": "zone-boundary point k = (0.5, 0.5, 0)", "distance_to_the_next_conduction_band_eV": 1.23, "hole_mass_mₑ": 0.96, "hole_masses_by_direction_mₑ": {"in the ab plane": 0.73, "along c": 2.7}, "hole_density_of_states_mass_mₑ": 2.2, "effective_density_of_valence_states_at_300_K_per_cm3": 8.4e+19, "valence_top_at": "Γ", "distance_to_the_next_valence_band_eV": 0.0}, "structure": {"cell": {"a": 4.175, "c": 12.906}, "sites": [["Ba", "4e", 0, 0, 0.3444], ["Zn", "2a", 0, 0, 0], ["N", "4e", 0, 0, 0.1409]], "relaxed_in": "r²SCAN", "starting_structure": "a measured one from the Crystallography Open Database"}, "ground_state": {"method": "r²SCAN", "program": "dft", "energy_above_hull_meV_per_atom": 0, "magnetic_order": "none"}, "notes_on_the_results": {"notes": ["Two bands meet at the valence top.", "The gap of these bands, 0.73 eV, is well under HSE06's with spin–orbit coupling, 1.22, so their edges may be other states than the real ones, or have other shapes.", "The remaining notes are on the crystal's structure and ground state.", "At its size, the gap in r²SCAN is typically 20 to 40% too narrow, by our tests, and can be under half the real one."], "on_the_method": {"known_error": "These bands' gap is far from HSE06's, which our tests don't cover, and a light band's mass can then be off by a factor of two or more."}}, "run_times": {"this_property": ["r²SCAN single point with band energies, 6 runs (5 atoms, 243 k-points): from 7 s to 21 s (both of those: bands at 320 k-points) on 4 vCPUs, summing to 87 s.", "BoltzTraP2, band interpolation and Boltzmann transport (5 atoms, 3 bands, 762 irreducible k-points): 24 s on 4 vCPUs (AMD EPYC).", "Together these used 7.4 vCPU-minutes."]}}